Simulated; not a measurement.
{"formula": "CsTlHgBr4", "space_group": "P2_1/m", "property": "relaxed structure and formation energy", "method": {"name": "r²SCAN+rVV10", "program": "our DFT code"}, "notes": ["The values with spin–orbit coupling rest on a further run, with no atom moved. All the others leave it out. In our tests on six compounds, our DFT code and VASP differed by 0.01 eV per atom on average in the coupling's effect on the formation energy.", "The hull is built from a list of measured and predicted phases of these elements, in the same method. Most of those were relaxed by a learned potential and then loosely by DFT, which in a few left the potential's cell as it was.", "Without spin–orbit coupling, which lowers free atoms of Tl, Pb, Bi and Po, the cohesive energy is too high.", "A label such as Br1 counts that element's sites, in the structure's order.", "The formation energy is relative to bcc Cs, hcp Tl, solid Hg and solid Br₂.", "Our list of phases has no other structure of this formula, so none was compared.", "Without spin–orbit coupling, the gap in r²SCAN+rVV10 of a halide of Tl or Pb is typically about 10% too narrow."], "caution": "Some of these results are doubtful; see the notes after them.", "values": {"formation_energy_eV_per_atom": -1.1, "energy_above_hull_meV_per_atom": 23, "cohesive_energy_eV_per_atom": 2.5, "band_gap_eV": 2.73, "gap_is_direct": false, "least_direct_gap_eV": 2.78, "density_g_per_cm3": 5.74, "volume_Å3_per_atom": 35.42, "magnetic_order": "none", "formation_energy_with_spin_orbit_eV_per_atom": -1.075, "band_gap_with_spin_orbit_eV": 2.67, "least_direct_gap_with_spin_orbit_eV": 2.71, "dimensions_of_bonding": 3, "is_polar": false, "nearest_neighbours_Å": {"Hg–Br": 2.57, "Tl–Br": 3.25, "Cs–Br": 3.53}, "neighbours": {"Cs": "11 Br at 3.53 to 4.26 Å and 1 Hg at 4.03 Å", "Tl": "7 Br at 3.25 to 3.87 Å and 2 Hg at 3.70 and 3.76 Å [2 more Br at 4.11 Å]", "Hg": "4 Br (1 at 2.57, 1 at 2.60 and 2 at 2.67 Å) [HgBr₄ tetrahedron, angles 101 to 132°]", "Br1": "1 Hg at 2.57 Å, 4 Cs (1 at 3.73, 2 at 3.87 and 1 at 3.88 Å) and 1 Tl at 3.87 Å", "Br2": "1 Hg at 2.60 Å, 2 Tl at 3.30 and 3.49 Å and 1 Cs at 3.53 Å", "Br3": "1 Hg at 2.67 Å, 2 Tl at 3.25 and 3.52 Å and 3 Cs (1 at 3.77, 1 at 3.91 and 1 at 4.26 Å)"}, "lowest_mixture_of_other_formulas": [{"formula": "CsHgBr3", "space_group": "C2/c", "share_of_atoms": 0.402, "formation_energy_eV_per_atom": -1.186, "structure_is_from": "the Materials Project"}, {"formula": "Tl4HgBr6", "space_group": "P4/mnc", "share_of_atoms": 0.393, "formation_energy_eV_per_atom": -0.865, "structure_is_from": "the Materials Project"}, {"formula": "Cs7Hg3Br13", "space_group": "I4/mcm", "share_of_atoms": 0.205, "formation_energy_eV_per_atom": -1.494, "structure_is_by_analogy": true}], "energy_above_that_mixture_meV_per_atom": 23}, "structure": {"cell": {"a": 6.579, "b": 7.674, "c": 10.787, "beta": 114.41}, "sites": [["Cs", "2e", 0.2179, 0.25, 0.4227], ["Tl", "2e", 0.3362, 0.25, 0.9801], ["Hg", "2e", 0.7101, 0.25, 0.8015], ["Br", "2e", 0.8625, 0.25, 0.6174], ["Br", "2e", 0.9093, 0.25, 0.0663], ["Br", "4f", 0.4282, 0.5189, 0.744]], "relaxed_in": "r²SCAN+rVV10", "before_relaxation": {"source": "a calculated one from the Alexandria database", "space_group": "P2_1/m", "cell": {"a": 7.88, "b": 7.876, "c": 9.905, "beta": 107.98}, "sites": [["Cs", "2e", 0.2438, 0.25, 0.4416], ["Tl", "2e", 0.2782, 0.25, 0.9489], ["Hg", "2e", 0.7295, 0.25, 0.8198], ["Br", "2e", 0.9162, 0.25, 0.6359], ["Br", "2e", 0.9407, 0.25, 0.0849], ["Br", "4f", 0.497, 0.5102, 0.7638]]}}, "notes_on_the_results": {"notes": ["DFT reaches this structure both by itself and after a learned potential has taken the relaxation's first steps. No distortion of lower symmetry was looked for, except any that an order of spins or orbitals brings, so the crystal may be unstable against one.", "The crystal's relaxation moved far from the starting structure.", "Through its 7 Br, Tl shares a face with 1 Hg, edges with 2 Tl and 1 Hg, and corners with 2 Tl and 2 Hg. Through its 4 Br, Hg shares a face with 1 Tl, an edge with 1 Tl, and corners with 2 Tl. That count leaves out Cs.", "No moments survive from a start with parallel spins.", "The band gap is indirect, from the zone-boundary point k = (0.5, 0, 0) to Γ. The least direct gap lies at Γ. Here k is in the reciprocal axes of the conventional cell."], "on_the_method": {"known_error": "On compounds with a large volume per atom in our tests, it missed measured formation enthalpies by 0.06 eV per atom and volumes by 1.7% on average. Its competing phases and elements may have used any of our builds. Put on one zero, their energies agreed within 0.13 meV per atom in nine of ten, but about one magnetic run in fifty ended in another state."}}, "run_times": {"relaxation_and_ground_state": ["The learned potential PET-MAD, first guess at the structure, which DFT may not use (14 atoms): 16 s on 4 vCPUs (AMD EPYC).", "Our DFT code, r²SCAN+rVV10 single point, 2 runs (14 atoms, 3×3×3 k-mesh, spin-polarised): 7 s each on 16 vCPUs (AMD EPYC).", "Our DFT code, r²SCAN+rVV10 single point (14 atoms, 12 k-points): 6 s on 4 vCPUs (AMD EPYC).", "Our DFT code, r²SCAN+rVV10 relaxation, 5 runs (14 atoms): from 5 s (12 k-points, 2 steps) to 14 s (3×3×3 k-mesh, 11 steps) on 16 vCPUs (AMD EPYC), summing to 49 s.", "Our DFT code, r²SCAN+rVV10 single point with band energies, 2 runs (14 atoms, 24 k-points): 8 s (bands at 35 k-points) and 12 s (bands at 54 k-points) on 16 vCPUs.", "Our DFT code, r²SCAN+rVV10+SOC single point with band energies (14 atoms, 12 k-points, bands at 13 k-points): 19 s on 16 vCPUs (Intel Xeon).", "Together these used 29 vCPU-minutes."]}}